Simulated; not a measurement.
{"formula": "KN3", "space_group": "I4/mcm", "property": "the electronic and static permittivities, Born charges and optical vibrations at Γ", "method": {"name": "the dielectric response, starting from the crystal as relaxed in PBE0", "program": "our DFT code", "run_in": "PBE0", "as_run": ["Our DFT code calculated the response to a field and the vibrations at Γ by perturbation theory in PBE0, for the relaxed crystal."], "by_quantity": ["birefringence: PBE0, of the electrons alone, at long wavelengths; in size", "refractive index: PBE0, of the electrons alone, at long wavelengths"], "in_general": "Perturbation theory gives the electronic permittivity and, except in most magnets, the Born charges. Where it can't take the ground state's functional, another stands in. Harmonic vibrations give the ions' part. Against measurements, r²SCAN's electronic permittivity was typically 5% off (HSE06's 2%), at worst 31% high or 66% low, and the top frequency 3%. Across 120 crystals, r²SCAN's static permittivity was typically 4% off below 20, and 21% above. Our DFT code gives the electrons' response and force constants. A repeat uses VASP. Our own scripts take slopes where runs give only forces or Berry phases, impose symmetry and sum rules, find the modes, and apply Gonze and Lee's formulas."}, "notes": ["Our DFT code calculated the response to a field and the vibrations at Γ by perturbation theory in PBE0, for the relaxed crystal."], "values": {"electronic_permittivity": 2.39, "static_permittivity": 6.0, "refractive_index": 1.546, "birefringence": 0.217, "lowest_optical_vibration_at_Γ_in_cm⁻¹": 92, "highest_vibration_at_Γ_without_the_longitudinal_shift_in_cm⁻¹": 2149, "highest_vibration_at_Γ_with_the_longitudinal_shift_in_cm⁻¹": 2220}, "structure": {"cell": {"a": 6.156, "c": 7.172}, "sites": [["K", "4a", 0, 0, 0.25], ["N", "4d", 0, 0.5, 0], ["N", "8h", 0.1342, 0.6342, 0]], "relaxed_in": "PBE0", "starting_structure": "a measured one from the Crystallography Open Database"}, "notes_on_the_results": {"notes": ["Electronic permittivity ε∞, with the ions held: 2.61 in the plane of a and b and 1.95 along c, with a mean of 2.39. Well below the gap and above the vibrations, the mean gives a refractive index of 1.546, and the birefringence is 0.217, with the lower index for a field along c.", "Born charges in e, as means over directions: K +1.21, N1 +1.36 (principal values −0.05, +0.01 and +4.13), N2 −1.29 (principal values −2.68, −0.63 and −0.55).", "Static permittivity, with the ions free and the cell held: 6.32 in the plane of a and b and 5.23 along c, with a mean of 5.96. Of the 3.57 that the ions add to the mean, 2.25 comes from the vibration at 127 cm⁻¹ (kinetic energy 52% N and 48% K) and 1.09 from that at 121 cm⁻¹ (52% K and 48% N). The polar vibrations' mean frequency, weighted by what each adds and taken over inverse squares, is 128 cm⁻¹.", "Optical vibrations at Γ, without the longitudinal shift, in cm⁻¹: 92, 104 (×2), 121*, 127* (×2), 140 (×2), 141, 146, 151* (×2), 198, 688*, 693* (×2), 694, 1417, 1419, 2149* (×2). Those marked * are infrared-active. The lowest one's kinetic energy is 100% N, and the highest one's 100% N. With the field that a long polar wave brings, the highest frequency in any direction is 2220 cm⁻¹."]}, "run_times": {"this_calculation": ["Our DFT code, PBE0 DFPT Γ-point phonons with their ground state (8 atoms, 4×4×4 k-mesh): 4.2 min on 16 vCPUs (AMD EPYC).", "Our DFT code, PBE0 single point (8 atoms, 16 k-points): 5 s on 16 vCPUs (AMD EPYC).", "Our DFT code, PBE0 DFPT permittivity and Born charges with their ground state (8 atoms, 16 k-points): 42 s on 16 vCPUs (AMD EPYC).", "Together these used 81 vCPU-minutes."]}}